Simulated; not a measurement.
{"property": "capture of carriers at a defect's level", "host": "bixbyite In₂O₃", "formula": "In2O3", "space_group": "Ia-3", "defect": "a vacancy of In next to an interstitial F", "symbol": "v_In–F_i", "level": "(-1/-2)", "lies_on": "site 2 of In's 2 kinds (6 O at a mean 2.19 Å in the crystal)", "method": "Every value is calculated by DFT, and not measured, in our plane-wave PAW DFT code. Each is under its method's name: the screened hybrid HSE06; DD-r²SCAN, which is r²SCAN with a share of 1/ε∞ = 0.232 of unscreened exact exchange; the middle-range hybrid HISS; or plain r²SCAN, whose gap is too narrow. The cell has 160 sites, on r²SCAN's lattice, with one mean-value k-point and smooth cutoffs centred on 510 eV (HSE06 and HISS) and 570 eV (DD-r²SCAN and r²SCAN). Each charge's start came from a search of many sites, shapes and spins in r²SCAN and HSE06, on an earlier build. HSE06 relaxed those starts. To find two states that a downhill path joins, one charge's structure is then given the other charge and relaxed. Each method relaxed both states at those spins, and followed each along the line through the minima, with closed shells kept unpolarised. Lower electronic states were searched for at both minima's structures, and not at the other points. The points take a looser SCF tolerance than the default, which moved a test's energy by under 0.2 meV. Where the carrier leaves its orbital on the defect, the difference of the two curves is extended as a straight line. Levels have Kumagai and Oba's correction (Phys. Rev. B 89, 195205), and count from that method's own band edges. The ions beyond the cell are added, as a second vibration that a point charge displaces, to the relaxation energies, Huang–Rhys factors, light, barriers and cross-sections. Cross-sections follow Alkauskas, Yan and Van de Walle (Phys. Rev. B 90, 075202), on each method's anharmonic curves. All take HSE06's electron–phonon coupling with the bands within 26 meV of the edge, uncorrected for the cell's charge, and a point charge's Sommerfeld factor at HSE06's harmonic mean mass. That analysis is by our own code. There is no spin–orbit coupling, dispersion term, vibrational entropy or narrowing of the gap by vibrations.", "lab_check": {"result": "This kind missed most of the marks that were set before it was compared with measurements. Only its levels passed. The figures are HSE06's, mostly for Si, Ge and GaN, and no gate oxide or silicon nitride was checked.", "levels": "Passed in HSE06 and DD-r²SCAN, and missed in the other two. 55 of 57 were found, and missed by 0.13 eV on average (10% of the gap), and by up to 0.67. DD-r²SCAN's missed by 0.13, HISS's by 0.18 and r²SCAN's by 0.28. Differences within a host missed by 0.14 eV, which is 90% of their mean size, though those over 0.2 eV had the right sign in 93% of pairs. The only three in oxides (Ga₂O₃ and ZnO) were all about 0.4 eV too shallow (34 to 71% of their depth). HSE06's gaps of GaN and AlN are 8% too narrow, and the other hybrids' 5 to 16% too wide. Oxides' gaps may be further off.", "relaxation_energies": "Missed. 20 were too large by 0.17 eV on average (53% of the measured mean), as an offset and not a factor, and the other hybrids' were larger still. In GaN about 0.07 eV of that comes from how the measured ones are defined. Changes within a host were good to 28%, and those over 0.1 eV had the right sign in 96% of pairs. Ten phonon energies were 37% too low, largely as they leave out the ions beyond the cell.", "light": "Missed. All 16 energies were too low, by 0.45 eV on average (17%; DD-r²SCAN's missed by 12% and HISS's by 11%) and by up to 1.3 in ZnO, though changes over 0.2 eV within a host all had the right sign. Ten widths in GaN were within 11% on average, but their order was unreliable.", "cross_sections": "Missed badly. 30 of 44 got a value. The 16 that release under three times their relaxation energy were off by a median factor of 10, and by up to 10⁵. The other 14 were off by a median factor of about 6,000, and by up to 10¹⁰ or more, nearly all too low, as were all 7 at attractive centres.", "barriers": "Missed. The cross-sections' own had a value for only 11, which missed by 0.02 eV on average, or as much as their size. Of the 16 classical barriers on the curves, 8 were under 0.1 eV, and the rest were 0.12 to 2.3 eV. So a high barrier or a small cross-section here doesn't show that the real capture is slow."}, "known_error": "A random sample, of 69 levels of 25 defects, was repeated in HSE06 in a cell about twice as large, at one k-point. In gaps over 2 eV the levels moved by 0.3% of the gap on average, the relaxation energies by 1.5% of their mean and the barriers by 5% of theirs. In narrower gaps those were 1.3%, 7% and 27%, the last mostly in a few cases. Cross-sections typically moved under twofold, but at worst by over 10⁵ (in Ge). By the later, fuller set of those repeats, about one in nine distances between the minima, and one in seven Huang–Rhys factors, moved by 10% or more. Searching 26 crossings in all coordinates changed their barriers by about 20% of their mean, and lowered 5 by over 0.1 eV. In a small cell, VASP's HSE06 repeated 172 sums of the two relaxation energies to 0.3% of their mean in the wider gaps, and to 0.5% in the narrower. In one more it ended in another electronic state, and was 55% higher. A barrier that rests on an extended curve is rough. Searching 61 defects again, with three times the random moves, found a lower state at 7 of their 183 stable charges (4%).", "definitions": "Q is the mass-weighted distance along the straight line from the higher charge's minimum (x = 0) to the lower's (x = 1). A charge's relaxation energy is its energy at the other's structure above its own minimum. Its phonon energy is from the cell's curvature along Q about that minimum, and its Huang–Rhys factor counts the phonons in its relaxation. A barrier on the curves is the least classical energy at which the two states meet, with the carrier at its band's edge. Tunnelling or a crossing off the line can make a real activation energy far lower, and a repulsive centre's field adds to it. Marcus's is (released − λ)²/4λ, for the mean relaxation energy λ, where the two are within twofold. A capture is inverted if it releases more than the final charge's relaxation energy. Light's energies are vertical ones, between the level and that band's edge. They're given where they lie in the gap and both charges keep the carrier on the defect, and don't show that it glows. A width is at half height, for a Gaussian. It takes one vibration along the line for all those in the cell, and so is narrower than they would give wherever soft and stiff ones both take part. A cross-section is for direct capture by many phonons alone, into one final structure, and is the coefficient over √(3kT/m), with the density-of-states mass. It leaves out capture through excited or hydrogen-like states, other vibrations, Auger capture and light, so a real one can be far larger. The carrier is taken to be in its band, though many oxides trap holes by themselves. A host's atom between the sites, with an empty site beside it, has sometimes just swung aside by about 1 Å, with its bonds whole. A small v is a vacancy.", "notes_with_values_in_HSE06_unless_they_name_another_method": ["In this host HSE06 traps a hole with no defect, about 0.12 eV from its band's edge. So a defect binds one only by as much as its level is deeper than that.", "Some of these results are doubtful; see the notes after them."], "band_gap_eV": {"HSE06": 2.6, "DD-r²SCAN": 3.52, "HISS": 3.55, "r²SCAN": 1.67}, "level_above_valence_band_eV": {"HSE06": 1.52, "DD-r²SCAN": 1.93, "HISS": 1.95, "r²SCAN": 0.73}, "distance_between_the_minima_u½Å": {"HSE06": 13.51, "DD-r²SCAN": 13.57, "HISS": 13.7, "r²SCAN": 13.02}, "longest_move_of_an_atom_Å": {"HSE06": 2.15, "DD-r²SCAN": 2.18, "HISS": 2.18, "r²SCAN": 2.11}, "part_of_each_relaxation_energy_from_ions_beyond_the_cell_eV": 0.22, "states": [{"charge": -1, "net_spin_μB": 1, "structure_in_HSE06": "One O lies between the sites, with 1 O at 1.29 Å and 1 In at 2.23 Å. One O lies between the sites, with 1 O at 1.29 Å and 1 In at 2.24 Å. One F lies between the sites, with 3 In at 2.22 to 2.53 Å and 6 O at 2.46 to 2.80 Å. A 6-fold site of In is empty, 1.73 Å from the O, 1.74 Å from the O and 2.28 Å from the F. A 4-fold site of O is empty, 1.17 Å from the O, 2.30 Å from the O and 2.13 Å from the F. A 4-fold site of O is empty, 2.26 Å from the O, 1.17 Å from the O and 2.21 Å from the F."}, {"charge": -2, "net_spin_μB": 0, "structure_in_HSE06": "One O lies between the sites, with 1 O at 1.44 Å and 1 In at 2.05 Å. One F lies on a 4-fold site of O, with 3 In at 2.18 to 2.23 Å and 4 O at 2.60 to 2.71 Å. A 6-fold site of In is empty, 1.93 Å from the O and 2.26 Å from the F. Those two atoms are 2.60 Å apart. Of the host's other atoms, these have drawn apart: In–O from 2.21 to 2.88 Å.", "relaxation_energy_eV": {"HSE06": 2.89, "DD-r²SCAN": 3.12, "HISS": 3.3}}], "electron_capture": {"reaction": "v_In–F_i(-1) + e⁻ → v_In–F_i(-2)", "centre": "repulsive", "energy_released_eV": {"HSE06": 1.08, "DD-r²SCAN": 1.59, "HISS": 1.6, "r²SCAN": 0.93}}, "hole_capture": {"reaction": "v_In–F_i(-2) + h⁺ → v_In–F_i(-1)", "centre": "attractive", "energy_released_eV": {"HSE06": 1.52, "DD-r²SCAN": 1.93, "HISS": 1.95, "r²SCAN": 0.73}}, "agreement_between_methods": {"the_level_lies": {"in the gap's upper half": "HSE06, DD-r²SCAN and HISS", "in the gap's lower half": "r²SCAN"}}, "atoms_in_HSE06": {"orbital_that_takes_the_carrier": "By Löwdin's projections at x = 0.8 and one k-point, which can make like atoms differ, it has 47% on O1 (mostly p) and 36% on O2 (mostly p), and 1% on the half of the atoms that is furthest from the defect.", "bonds_and_near_distances_that_change_most_Å_from_-1_to_-2": ["In2–F1 2.229 → 4.071", "In3–F1 4.060 → 2.219", "In5–F1 3.913 → 2.234", "O2–In2 3.217 → 2.108", "In4–O1 3.137 → 2.053", "O3–O1 3.212 → 4.225", "O2–O7 3.033 → 4.020", "In3–O1 2.231 → 3.193", "O2–O8 4.002 → 3.117"], "shortest_distances_between_a_vacancy's_neighbours_Å": ["O–O 1.29 → 1.44 (2.96 in the perfect crystal)", "O–O 3.06 → 2.90 (2.81 in the perfect crystal)", "O–O 2.88 → 3.16 (3.30 in the perfect crystal)", "O–O 3.15 → 3.17 (2.83 in the perfect crystal)", "O–O 3.18 → 3.16 (2.81 in the perfect crystal)", "O–O 3.15 → 3.22 (2.83 in the perfect crystal)"], "columns": "atom | place at x = 0, in Å from the defect's middle | move to x = 1, in Å | moments at x = 0 and 1, in μB | Bader charges likewise", "nearest_atoms": ["F1 | 0.38 -1.24 -1.00 | -0.01 0.15 2.14 | 0.01 0.00 | -0.79 -0.78", "O1 | 0.15 0.19 0.99 | 0.11 1.00 -1.08 | 0.49 0.00 | -0.36 -0.66", "O2 | 0.14 1.05 0.03 | -0.11 -0.47 -1.41 | 0.45 0.00 | -0.39 -0.71", "In1 | 1.70 -2.60 0.15 | 0.00 -0.01 0.14 | 0.00 0.00 | 2.00 2.00", "In2 | 1.64 -0.21 -2.52 | 0.01 0.19 -0.06 | 0.01 0.00 | 1.99 1.97", "In3 | 1.71 0.12 2.58 | -0.04 -0.08 -0.05 | 0.01 0.00 | 1.96 2.00", "In4 | 1.73 2.62 -0.21 | -0.01 0.01 -0.05 | 0.01 0.00 | 1.97 1.96", "In5 | -1.00 -2.20 2.53 | 0.04 -0.02 0.00 | 0.00 0.00 | 1.93 1.99", "In6 | -1.00 2.22 -2.54 | 0.04 -0.06 0.06 | 0.00 0.00 | 1.93 1.98", "O3 | -2.53 -1.55 1.32 | -0.02 -0.06 0.03 | 0.00 0.00 | -1.28 -1.30", "O4 | -2.54 1.57 -1.34 | -0.14 0.07 -0.05 | 0.00 0.00 | -1.28 -1.30", "O5 | 2.86 -1.52 -1.24 | -0.23 0.08 0.04 | 0.00 0.00 | -1.30 -1.32", "In7 | -0.87 -2.85 -2.50 | -0.06 -0.03 -0.06 | 0.00 0.00 | 2.01 1.97", "O6 | 0.63 1.35 -3.67 | 0.04 0.06 -0.24 | 0.00 0.00 | -1.31 -1.32", "O7 | -2.25 1.54 1.84 | 0.01 -0.03 -0.03 | 0.00 0.00 | -1.28 -1.28", "O8 | -2.28 -1.52 -1.85 | 0.04 0.00 0.06 | 0.00 0.00 | -1.28 -1.28"]}, "host_crystal": {"primitive_cell_Å": ["5.0785 5.0785 5.0785", "5.0785 -5.0785 -5.0785", "-5.0785 5.0785 -5.0785"], "supercell_matrix": [[-1, 1, 0], [-1, -1, -2], [-1, -2, -1]], "nearest_image_Å": 14.4, "means_over_directions_in_r²SCAN": {"optical_permittivity": 4.31, "static_permittivity": 10.5, "mean_longitudinal_optical_phonon_meV": 70}, "masses_of_one_band_and_valley_in_HSE06": {"electron": {"density_of_states": 0.22, "harmonic_mean": 0.22}, "hole": {"density_of_states": 5.0, "harmonic_mean": 4.4}}}, "notes_on_the_results": {"notes_with_values_in_HSE06_unless_they_name_another_method": ["v_In–F_i(-1) is never the lowest charge (a negative U), by at least 0.14 eV: 0 and -2 are equal at 1.90 eV from the valence band's edge.", "The search for starts, in HSE06 or r²SCAN, met a state well under its own lowest v_In–F_i(-1), at this charge or another, in which the host had rearranged further or another defect had formed. That state wasn't taken as a start.", "The search for starts, in HSE06 or r²SCAN, met a state a little under its own lowest v_In–F_i(-2), at this charge or another, in which the host had rearranged further or another defect had formed. That state wasn't taken as a start.", "At the other charge's structure v_In–F_i(-2) has a lower electronic state than the one whose values are given: by 0.58 eV in HSE06 (net spin 2 μB), 0.55 eV in DD-r²SCAN (net spin 0 μB) and 0.52 eV in HISS (net spin 0 μB).", "In v_In–F_i(-2) an atom has taken another's site.", "In HSE06, DD-r²SCAN, HISS and r²SCAN the two states didn't keep one localised orbital and their own minima along the line, so there are no curves."]}, "run_times": ["HSE06 relaxation and search for lower electronic states in our DFT code, 3 runs (160 atoms): 27 to 44 s each on one H100.", "HSE06 in our DFT code: both charges' relaxations, the points of both curves, and the searches for lower electronic states (160 atoms): 373 s on one H100.", "HSE06 relaxation of the perfect supercell, and band edges in the primitive cell, in our DFT code (160 atoms): 18 s on one H200.", "HSE06 electron–phonon couplings with the band edges in our DFT code (160 atoms): 102 s on one H100.", "DD-r²SCAN in our DFT code: both charges' relaxations, the points of both curves, and the searches for lower electronic states (160 atoms): 565 s on one H100.", "DD-r²SCAN relaxation of the perfect supercell, and band edges in the primitive cell, in our DFT code (160 atoms): 16 s on one H100.", "HISS in our DFT code: both charges' relaxations, the points of both curves, and the searches for lower electronic states (160 atoms): 477 s on one H100.", "HISS relaxation of the perfect supercell, and band edges in the primitive cell, in our DFT code (160 atoms): 38 s on one H200.", "r²SCAN in our DFT code: both charges' relaxations, the points of both curves, and the searches for lower electronic states (160 atoms): 2,097 s on 32 vCPUs (AMD EPYC 9755).", "r²SCAN relaxation of the perfect supercell, and band edges in the primitive cell, in our DFT code (160 atoms): 84 s on 32 vCPUs (Intel Xeon)."]}